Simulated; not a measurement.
{"material": "amorphous SiO₂/largely crystalline HfO₂ with an oxide layer of 50% Al and 50% Ra", "family": "dipole layers between amorphous silica and largely crystalline hafnia", "design": {"dopant": "Ra", "codopant": "Al", "share": 50}, "added_cations_1e14_per_cm2": {"Al": 3.63, "Ra": 3.63}, "method": "Learned potentials made this structure. NEP89 quenched the two films, and PET-MAD relaxed them, and then, with every mass set to 25 u, melted the middle of the stack at 5000 K, held it at 3200 K for 4.5 ps, cooled it to 1400 K in 9 ps and then to 100 K, and relaxed it. r²SCAN at 500 eV (PAW, Γ point, dipole correction) then relaxed it for up to 12 steps, towards 0.12 eV/Å. Atoms tagged 0 stayed where the potentials put them, and those tagged 2 moved as one body. The undoped stacks' and crystalline oxides' values were calculated beforehand in the DFT code, with the same PAW files. A threshold shift is the vacuum step of a blank, which is the same stack with a layer of HfO₂, less this stack's.", "check_against_measurements": "This method missed its check: for six elements, differences between mean shifts were 0.32 V off, where 0.25 was allowed and predicting no change gives 0.44. That supports a large change's direction, and not its size. The other quantities are unchecked. Measured with Al alone, in other stacks: +40 mV for each 10¹⁴/cm² (Suarez-Segovia et al., IEEE Electron Device Letters), and +0.12 V for 0.56 nm of its oxide (Zheng et al., IEEE Transactions on Electron Devices, 2022). No measured shift was compared for Ra.", "limits": "There is no silicon channel, gate metal or fixed charge, and the layer was put at the interface by hand. The potentials have no explicit long-range electrostatics. PET-MAD's energies favour large dipoles more than r²SCAN's do, so it probably exaggerates differences between layers. The slab's free faces can set its gap. The melt's height is fixed by an assumed volume for each oxide, which the added thickness mostly repeats.", "note": "This is one small glass. Its step scatters from glass to glass by 0.6 to 1.2 V, depending on the layer, so only the mean of many is a prediction. A state's shares are as the DFT code divides it among the atoms, and another division would give other shares.", "zero_of_the_shifts": "The blank only adds HfO₂ to HfO₂, which should shift nothing, yet its vacuum step lies 0.26 ± 0.05 V from that of the stack with no layer, for an unknown cause. So the zero of these shifts is unsure by about that much, and those from the blank were mostly more negative than the measured ones.", "threshold_shift_of_all_cells_V": {"mean": -0.494, "standard_error": 0.077, "cells": 127, "mean_from_the_stack_with_no_layer": -0.227}, "r2SCAN": {"vacuum_step_hafnia_less_silica_eV": -0.097, "slab_gap_eV": 3.244, "highest_filled_state_shares": {"O": 0.94, "Si": 0.0, "Hf": 0.04, "Al": 0.0, "Ra": 0.02}, "lowest_empty_state_shares": {"O": 0.66, "Si": 0.21, "Hf": 0.01, "Al": 0.05, "Ra": 0.08}, "threshold_shift_V": -1.728, "largest_force_left_eV_per_angstrom": 0.077, "dopants": {"Al": {"effective_coordination_number": 4.05, "oxygen_bond_angstrom": 1.801, "share_of_its_oxygens_on_Si": 0.31, "share_of_its_oxygens_on_Hf": 0.46}, "Ra": {"effective_coordination_number": 4.47, "oxygen_bond_angstrom": 2.69, "share_of_its_oxygens_on_Si": 0.24, "share_of_its_oxygens_on_Hf": 0.71}}, "Si_O_Si_bridges": 45, "oxygens_on_one_Si": 6, "O_O_bonds": 0}, "structure_from_the_learned_potentials": {"cell_angstrom": [10.5, 10.5, 29.0], "elements": "O Si O O O O O O Si Si O O O Si O O O Si O O Si O O O Si Si O Si Si Si Si O O O O O O Si Si O Si O Si O O O O O Si Si O O O Si O O O Si O O Si O Si O O Si Si O O O O O Hf O O O Hf O O O O O O O O O Hf O Hf O O O O O O O Hf O O O O O Hf O Hf O O O Hf O Hf Hf Hf O O O Hf O Hf Hf O O O Hf Hf O Hf O Hf O O Hf O O O Hf O Hf Hf Hf O Hf O O O O Al Ra O O Ra Al Al O Al O O Ra O Ra O O", "tags": "110000110001111101010001101100011000100010010101110001001001010101101000212111222211222212122122111221111212222212121111211221222122111112122111111111111111111111", "positions_angstrom": [[9.161, 4.311, 11.98], [0.678, 1.234, 9.217], [7.84, 9.416, 5.575], [8.157, 5.403, 7.364], [1.144, 0.239, 5.822], [3.814, 4.537, 5.562], [6.714, 8.432, 9.88], [6.925, 0.775, 9.522], [5.002, 1.686, 6.097], [2.759, 5.348, 6.525], [5.724, 2.92, 5.351], [4.96, 1.599, 12.305], [4.79, 10.149, 10.332], [4.472, 0.114, 11.873], [8.002, 6.387, 10.985], [6.397, 8.043, 14.563], [7.448, 3.324, 8.873], [9.408, 5.561, 10.96], [1.737, 1.59, 7.944], [2.876, 0.06, 12.298], [8.158, 5.497, 5.736], [0.932, 2.723, 5.624], [3.029, 6.828, 5.943], [9.554, 4.991, 9.507], [9.368, 9.09, 11.815], [9.995, 9.21, 8.627], [9.602, 8.773, 10.2], [5.866, 2.745, 11.616], [6.322, 9.556, 6.141], [4.019, 7.942, 6.559], [8.679, 4.283, 8.414], [5.569, 5.937, 9.834], [9.89, 7.892, 12.775], [1.177, 5.092, 6.424], [6.14, 9.698, 7.759], [0.122, 8.522, 5.579], [0.014, 10.28, 12.101], [4.744, 5.787, 8.421], [5.435, 4.437, 5.806], [9.903, 0.354, 8.677], [6.527, 7.003, 10.627], [5.652, 0.36, 5.48], [0.051, 3.935, 6.201], [5.964, 7.339, 12.111], [9.838, 3.474, 7.596], [5.333, 2.808, 10.096], [8.956, 8.503, 7.615], [1.627, 0.18, 10.073], [1.549, 9.985, 11.509], [6.306, 2.191, 8.943], [4.578, 7.365, 7.995], [5.369, 8.294, 5.727], [9.338, 4.465, 5.248], [6.49, 8.582, 13.06], [8.583, 6.984, 5.336], [2.973, 9.179, 6.468], [10.486, 2.206, 10.366], [1.333, 9.26, 6.425], [5.412, 1.902, 7.642], [0.356, 6.177, 11.226], [9.041, 8.372, 5.993], [5.265, 9.658, 12.908], [1.845, 1.586, 6.324], [7.84, 9.291, 12.368], [5.596, 4.886, 7.368], [0.828, 7.189, 12.395], [6.12, 9.852, 9.358], [3.397, 1.702, 5.914], [1.741, 8.372, 11.674], [3.217, 5.222, 8.107], [0.969, 8.95, 7.982], [6.674, 5.241, 5.107], [6.718, 7.812, 23.466], [9.654, 7.679, 18.305], [0.174, 6.074, 23.84], [1.571, 6.079, 19.827], [8.681, 9.602, 18.303], [9.561, 2.546, 20.17], [2.616, 9.57, 23.887], [5.421, 9.561, 23.836], [2.934, 4.314, 22.063], [0.215, 4.326, 21.877], [7.984, 9.333, 16.481], [9.653, 9.578, 20.203], [2.616, 6.064, 23.881], [8.19, 0.816, 22.076], [6.716, 0.813, 23.463], [7.862, 9.566, 23.893], [0.37, 4.347, 19.716], [0.221, 0.817, 21.88], [6.913, 5.935, 19.694], [0.166, 2.577, 23.831], [2.94, 0.815, 22.072], [4.841, 7.172, 18.052], [5.471, 7.807, 21.878], [8.193, 7.82, 22.082], [3.325, 9.661, 18.327], [3.139, 2.624, 16.307], [7.911, 4.182, 14.464], [5.464, 4.312, 21.87], [2.61, 2.569, 23.882], [7.51, 6.445, 17.108], [5.695, 1.038, 19.738], [6.972, 8.593, 18.743], [3.003, 2.627, 18.263], [0.223, 7.831, 21.887], [4.35, 4.318, 18.211], [8.187, 4.321, 22.07], [4.054, 6.064, 22.353], [7.857, 2.566, 23.882], [9.305, 6.07, 22.366], [1.466, 4.318, 23.46], [3.02, 6.05, 18.22], [5.47, 0.808, 21.875], [1.745, 9.603, 20.002], [5.419, 6.057, 23.832], [5.66, 7.592, 19.803], [7.932, 2.32, 16.381], [0.604, 7.854, 19.766], [6.484, 8.091, 16.695], [5.415, 2.565, 23.829], [2.914, 6.034, 16.259], [1.488, 6.558, 13.662], [1.472, 7.82, 23.47], [1.467, 0.818, 23.465], [4.624, 9.548, 20.02], [4.056, 9.565, 22.359], [7.862, 6.063, 23.891], [9.3, 2.57, 22.357], [4.39, 2.623, 20.259], [0.172, 9.578, 23.851], [4.051, 2.566, 22.352], [7.496, 0.646, 18.995], [7.507, 2.472, 11.751], [4.49, 1.038, 18.231], [8.509, 2.42, 18.304], [9.892, 0.81, 18.067], [6.712, 4.314, 23.458], [0.616, 0.777, 19.76], [9.309, 9.57, 22.371], [2.941, 7.817, 22.075], [5.55, 4.4, 19.824], [1.59, 2.552, 19.84], [1.685, 4.334, 18.082], [2.005, 0.695, 18.009], [9.547, 6.074, 20.252], [8.47, 6.14, 18.685], [3.472, 7.9, 14.683], [6.714, 2.956, 19.103], [2.115, 7.963, 18.141], [5.509, 3.771, 15.845], [9.408, 2.409, 11.768], [7.596, 4.051, 12.816], [5.868, 4.131, 12.462], [8.937, 2.82, 14.996], [9.467, 2.037, 13.461], [10.47, 3.17, 15.71], [0.226, 5.632, 15.927], [9.26, 4.462, 18.306], [1.317, 1.187, 15.408], [4.27, 6.053, 20.258], [4.438, 9.232, 16.686]]}, "structure_after_r2SCAN": {"cell_angstrom": [10.5, 10.5, 29.0], "elements": "O Si O O O O O O Si Si O O O Si O O O Si O O Si O O O Si Si O Si Si Si Si O O O O O O Si Si O Si O Si O O O O O Si Si O O O Si O O O Si O O Si O Si O O Si Si O O O O O Hf O O O Hf O O O O O O O O O Hf O Hf O O O O O O O Hf O O O O O Hf O Hf O O O Hf O Hf Hf Hf O O O Hf O Hf Hf O O O Hf Hf O Hf O Hf O O Hf O O O Hf O Hf Hf Hf O Hf O O O O Al Ra O O Ra Al Al O Al O O Ra O Ra O O", "tags": "110000110001111101010001101100011000100010010101110001001001010101101000212111222211222212122122111221111212222212121111211221222122111112122111111111111111111111", "positions_angstrom": [[9.229, 4.229, 11.783], [0.71, 1.214, 9.209], [7.84, 9.416, 5.575], [8.157, 5.403, 7.364], [1.144, 0.239, 5.822], [3.814, 4.537, 5.562], [6.805, 8.394, 9.823], [6.979, 0.749, 9.483], [5.002, 1.686, 6.097], [2.759, 5.348, 6.525], [5.724, 2.92, 5.351], [5.048, 1.533, 12.314], [4.879, 10.084, 10.35], [4.585, 0.04, 11.899], [8.104, 6.372, 10.945], [6.762, 8.034, 14.521], [7.448, 3.324, 8.873], [9.522, 5.55, 10.898], [1.737, 1.59, 7.944], [2.983, -0.041, 12.281], [8.158, 5.497, 5.736], [0.932, 2.723, 5.624], [3.029, 6.828, 5.943], [9.615, 5.082, 9.397], [9.52, 9.062, 11.797], [9.995, 9.21, 8.627], [9.668, 8.739, 10.171], [5.986, 2.665, 11.648], [6.322, 9.556, 6.141], [4.019, 7.942, 6.559], [8.679, 4.283, 8.414], [5.615, 5.941, 9.808], [10.082, 7.865, 12.718], [1.177, 5.092, 6.424], [6.14, 9.698, 7.759], [0.122, 8.522, 5.579], [0.152, 10.264, 12.038], [4.744, 5.787, 8.421], [5.435, 4.437, 5.806], [9.903, 0.354, 8.677], [6.622, 6.978, 10.608], [5.652, 0.36, 5.48], [0.051, 3.935, 6.201], [6.09, 7.328, 12.09], [9.838, 3.474, 7.596], [5.396, 2.753, 10.136], [8.956, 8.503, 7.615], [1.731, 0.211, 10.019], [1.669, 9.949, 11.42], [6.327, 2.161, 8.951], [4.578, 7.365, 7.995], [5.369, 8.294, 5.727], [9.338, 4.465, 5.248], [6.677, 8.555, 13.026], [8.583, 6.984, 5.336], [2.973, 9.179, 6.468], [10.554, 2.211, 10.315], [1.333, 9.26, 6.425], [5.412, 1.902, 7.642], [0.482, 6.087, 11.248], [9.041, 8.372, 5.993], [5.414, 9.607, 12.927], [1.845, 1.586, 6.324], [7.986, 9.28, 12.298], [5.596, 4.886, 7.368], [1.043, 7.198, 12.305], [6.185, 9.815, 9.362], [3.397, 1.702, 5.914], [1.816, 8.342, 11.386], [3.217, 5.222, 8.107], [0.969, 8.95, 7.982], [6.674, 5.241, 5.107], [7.597, 8.036, 23.337], [10.48, 7.89, 18.142], [1.053, 6.297, 23.71], [2.401, 6.317, 19.717], [9.465, 9.802, 18.12], [10.416, 2.733, 20.028], [3.495, 9.793, 23.758], [6.3, 9.784, 23.707], [3.814, 4.538, 21.934], [1.094, 4.549, 21.747], [8.714, 9.511, 16.315], [10.484, 9.806, 20.032], [3.496, 6.287, 23.752], [9.07, 1.039, 21.946], [7.596, 1.036, 23.334], [8.742, 9.789, 23.763], [1.178, 4.555, 19.588], [1.1, 1.04, 21.75], [7.741, 6.146, 19.583], [1.046, 2.8, 23.701], [3.82, 1.038, 21.942], [5.686, 7.315, 17.929], [6.35, 8.03, 21.749], [9.072, 8.043, 21.953], [4.143, 9.924, 18.267], [3.763, 2.807, 16.178], [8.244, 4.325, 14.331], [6.343, 4.535, 21.741], [3.49, 2.792, 23.752], [8.335, 6.66, 16.984], [6.532, 1.282, 19.627], [7.813, 8.771, 18.64], [3.787, 2.821, 18.119], [1.102, 8.054, 21.758], [5.146, 4.488, 18.1], [9.066, 4.544, 21.94], [4.934, 6.287, 22.224], [8.737, 2.789, 23.752], [10.184, 6.293, 22.237], [2.346, 4.541, 23.33], [3.833, 6.241, 18.123], [6.349, 1.032, 21.746], [2.574, 9.809, 19.878], [6.299, 6.28, 23.702], [6.484, 7.796, 19.678], [8.438, 2.558, 16.368], [1.425, 8.075, 19.619], [7.208, 8.262, 16.589], [6.295, 2.788, 23.699], [3.793, 6.136, 16.154], [1.874, 6.748, 13.543], [2.352, 8.043, 23.34], [2.346, 1.042, 23.335], [5.463, 9.755, 19.918], [4.935, 9.788, 22.229], [8.742, 6.286, 23.761], [10.18, 2.793, 22.227], [5.22, 2.853, 20.157], [1.052, 9.801, 23.721], [4.93, 2.789, 22.223], [8.288, 0.832, 18.817], [7.62, 2.355, 11.756], [5.273, 1.267, 18.164], [9.266, 2.631, 18.149], [10.667, 1.036, 17.87], [7.592, 4.537, 23.329], [1.406, 1.0, 19.6], [10.188, 9.793, 22.241], [3.82, 8.041, 21.945], [6.37, 4.6, 19.69], [2.415, 2.76, 19.712], [2.46, 4.57, 17.979], [2.773, 0.894, 17.901], [10.389, 6.328, 20.118], [9.266, 6.363, 18.571], [3.747, 8.253, 14.929], [7.597, 3.133, 19.191], [2.945, 8.177, 17.945], [5.79, 4.344, 15.551], [9.538, 2.376, 11.742], [7.771, 3.993, 12.764], [6.028, 4.06, 12.472], [9.322, 3.034, 14.925], [9.716, 2.123, 13.422], [10.884, 3.418, 15.548], [0.808, 5.833, 15.921], [10.048, 4.679, 18.223], [1.787, 1.439, 15.385], [5.099, 6.26, 20.134], [5.282, 9.452, 16.684]]}, "run_times": ["melt and quench of 2 cells with the learned potential PET-MAD, 64 runs (162 atoms): 1,942 to 4,843 s each on 4 vCPUs (AMD EPYC, Intel Xeon).", "r²SCAN relaxation, 128 runs (162 atoms): 213 to 3,487 s each on 16 vCPUs (AMD EPYC, Intel Xeon).", "HSE06 single point, 4 runs (162 atoms): 489 to 642 s each on 16 vCPUs (AMD EPYC)."]}